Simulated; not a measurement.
{"reaction": "[Cr(C₂H₅O₇P₂)(H₂O)₄] ⇌ [Cr(C₂H₄O₇P₂)(H₂O)₄]⁻ + H⁺", "what": "Loss of a proton from Cr(III) with 1 × 1-hydroxyethane-1,1-diphosphonate, at a net charge of 0", "ligand": {"name": "1-hydroxyethane-1,1-diphosphonate", "as_a_neutral_molecule": "C₂H₈O₇P₂", "SMILES_without_its_movable_protons,_and_with_its_donors_numbered": "[O-:1]P([O-:2])(=[O:3])C(C)([O-:7])P([O-:4])([O-:5])=[O:6]"}, "about": "An equilibrium in water at 25 °C and infinite dilution, of the sort that decides what wet etches, cleans and polishes dissolve and keep in solution. A complex here has one central atom, and is given in its lowest form found, with whatever number of bound waters that has. Ions and ligands are crossed to fill series, so many of these species would really precipitate, polymerise or react further, or form too slowly to be seen, and none of that is considered.", "series": ["Loss of a proton from M(III) with 1 × 1-hydroxyethane-1,1-diphosphonate, at a net charge of 0", "Loss of a proton from Cr(III) with 1 × L, at a net charge of 0", "Loss of a proton from Cr(III) with n × 1-hydroxyethane-1,1-diphosphonate, at a net charge of +2 − 2n", "Loss of a proton from Cr(III) with 1 × 1-hydroxyethane-1,1-diphosphonate, at a net charge of q"], "method": {"solvent": "There are two models of the water, both inside a continuum. The fuller one gives each solute 12 explicit outer waters, beyond any that are bound to its centre. The other has no outer waters. The continuum has no hydrogen bonds, and hydrates small or highly charged ions too weakly, so without outer waters a reaction that neutralises charge is often too favourable by many powers of ten.", "structures": "The learned potential OrbMol-v2, with a cheap continuum and corrections from DFT, searched the number of bound waters, the donors, the protons' places, the shape and the conformation. The lowest forms were then relaxed in B3LYP-D4 by PySCF, in C-PCM water with SMD's radii, with def2-SVP on H to F, def2-TZVP on heavier atoms (less the main groups' f functions), and diffuse functions on N, chalcogens and halogens. They were ranked by their free energy in ωB97M-V, the main method, less 8 kJ/mol for each bound water, which is our estimate of its gain from outer waters. The lowest was given outer waters, as were any close second and any likely form with one or two more bound waters, which may last only among outer ones. The lowest of those was then taken, by that method and the potential's vibrations, or by DFT's own where those were in doubt. It's used in every method. The model with no outer waters uses the form from which that cluster was begun, which needn't be its own lowest. Except under its clusters, a species is described below as it is with no outer waters.", "outer_waters": "The learned potential searched about 250 arrangements of the outer waters on that form, and B3LYP-D4 relaxed the whole of the likeliest cluster in which the solute keeps its protons and ligands. Its vibrations are from one-sided differences of DFT's forces, less the potential's estimate of their anharmonic error. A solute X has the chemical potential of X(H₂O)₁₂, less that of (H₂O)₁₂ at a twelfth of the liquid's concentration. One minimum so stands for the liquid's many arrangements. Bound waters may come off as it relaxes, which leaves more than 12 outer ones, and those further ones are subtracted at water's own chemical potential. The solute's conformation isn't searched again among the waters, so it may keep an inner hydrogen bond that they would really open. A free ligand, or an ion with only water's ligands, usually has the mean of two or three independent searches. Any CCSD(T) value with outer waters is ωB97M-V's, plus what CCSD(T) changes in the reaction without them, in which each proton is for this counted as H₃O⁺ less H₂O. There is none if a species has another form among the waters.", "free_energies": "All methods share the terms for nuclear motion: a rigid rotor with B3LYP-D4's unscaled harmonic vibrations, from differences of its forces, with Grimme's free-rotor entropy for modes under about 100 cm⁻¹. Small imaginary wavenumbers, which waters' nearly free turns often give, count as real. The terms include the spin's multiplicity and the symmetry number, which for a complex and its clusters is that of its donors on the nearest ideal polyhedron, halved if it's chiral and its ligand isn't. A linear complex has the whole molecule's, if that is larger. Other forms, conformers and orbital degeneracy aren't counted. Solutes are at 1 mol/L, and water is the pure liquid.", "stand_ins": "So it searched again, with a closed-shell element standing in for the centre, for the forms and outer waters of [Cr(C₂H₅O₇P₂)(OH)(H₂O)₃]⁻. DFT relaxed both results with the real element, and the second was taken if it was clearly lower or a new form.", "energies": "Final energies are single points by PySCF, in the def2-TZVPD basis with density fitting, in SMD's continuum of water at 25 °C, with SMD18's radii for Br and I and at least 2 Å for each metal. Elements past Kr have def2's scalar-relativistic core potentials, and there is no other relativity, no spin–orbit coupling and no counterpoise correction. The second continuum is C-PCM, with 1.2 times the van der Waals radii (1.32 Å for H, and at least 2.4 Å for metals) and no surface tensions. The values in a vacuum are on the same structures. There most ions with two or more negative charges don't bind their last electrons, which only the basis holds in. Open shells are unrestricted. Several fillings of the centre's open shell were tried where its levels lie close. ", "water": "With outer waters, a water molecule's chemical potential is the step from (H₂O)₁₂ to (H₂O)₁₃, by the means of about 16 searches of each. Without them, it's that of one molecule in the continuum, at 55.34 mol/L.", "protons": "With outer waters, the proton's chemical potential is calculated, as the step from (H₂O)₁₂ to H⁺(H₂O)₁₂. Without them it isn't calculated: its hydration free energy is −1112.5 kJ/mol, which Tissandier and colleagues derived from measurements (as given by Kelly, Cramer and Truhlar, J. Phys. Chem. B 111, 408).", "properties": "Charges, spins and Wiberg's bond orders are of ωB97M-V's orbitals in SMD, in intrinsic atomic orbitals that are built on the free atoms' Hartree–Fock orbitals. The frontier levels are that calculation's too, where the lowest empty one is often a diffuse state, and the dipole is about the centre of mass.", "tests": "Of 464 species that were searched again with twice the starts, 13 came out over 14 kJ/mol lower with outer waters, which is 2.5 powers of ten in a constant, and 13 as much higher. The largest fall was 25 kJ/mol. Of 925 searches of outer waters on ions that had several, 1 ended over 25 kJ/mol above their middle one, or the lower of two. Such a stray is left out, but wouldn't be noticed in a complex with a ligand, which nearly always has only one. In 189 reactions with no outer waters, ωB97M-V/def2-QZVPPD was 2.9 kJ/mol from the main method on average (4.2% of their free energies' mean size). In 189 reactions with no outer waters, ωB97M-V by Psi4 was 0.9 kJ/mol from the main method on average (1.3% of their free energies' mean size).", "runs": "The runs below include those on rival forms, whose warnings needn't apply to the forms that are used."}, "results": [{"model": "with 12 outer waters", "equation": "[Cr(C₂H₅O₇P₂)(H₂O)₄] ⇌ [Cr(C₂H₄O₇P₂)(H₂O)₄]⁻ + H⁺", "known_error": "Against 183 pKa values of complexes and oxoacids that were measured, or follow from measured constants, ωB97M-V's values with 12 outer waters were 1.6 powers of ten off on average (26% of their mean size), with a mean error of −0.3. The other methods' average misses were: PBE0-D3(BJ) 2.2, r²SCAN-D4 2.6, CCSD(T) 2.1 (on 81). Between like-charged cases that differ only in the ion or the ligand, the 1548 changes were off by 55% of their measured mean size, and 90% of the 1221 of a power of ten or more had the right sign. Within one oxidation state, the 563 changes were off by 80% of their measured mean size, and 85% of the 362 of a power of ten or more had the right sign. The check of ωB97M-V, whose marks were 2 powers of ten, 50% and 85%, was missed. For the 50 with this case's charges, the mean error was −1.0, with a standard deviation of 2.2. For the 7 with this ion, the mean error was −0.6, with a standard deviation of 1.5. For the 4 with this ligand, the mean error was +0.4.", "scatter": "Independent searches of one solute's outer waters scatter by about 6 kJ/mol, which here is a standard deviation of about 1.4 in the value.", "pKa": {"ωB97M-V": 1.6, "PBE0-D3(BJ)": -1.2, "r²SCAN-D4": -0.7}, "agreement": "The 3 methods differ in sign, and span 2.8, or 175% of ωB97M-V's value. They share the structures and the model of the water, whose errors aren't in that spread."}, {"model": "with no outer waters", "equation": "[Cr(C₂H₅O₇P₂)(H₂O)₄] ⇌ [Cr(C₂H₅O₇P₂)(OH)(H₂O)₃]⁻ + H⁺", "known_error": "Against 184 pKa values of complexes and oxoacids that were measured, or follow from measured constants, ωB97M-V's values with no outer waters were 3.7 powers of ten off on average (61% of their mean size), with a mean error of −1.6. The other methods' average misses were: PBE0-D3(BJ) 3.7, r²SCAN-D4 3.6, LC-ωPBE-D3(BJ) 3.8, CCSD(T) 4.3 (on 98). Between like-charged cases that differ only in the ion or the ligand, the 1583 changes were off by 91% of their measured mean size, and 87% of the 1256 of a power of ten or more had the right sign. Within one oxidation state, the 564 changes were off by 118% of their measured mean size, and 85% of the 363 of a power of ten or more had the right sign. The check of ωB97M-V, whose marks were 2 powers of ten, 50% and 85%, was missed. For the 51 with this case's charges, the mean error was −1.4, with a standard deviation of 3.9. For the 7 with this ion, the mean error was −4.5, with a standard deviation of 3.0. For the 4 with this ligand, the mean error was +0.4.", "pKa": {"ωB97M-V": 3.1, "PBE0-D3(BJ)": 4.9, "r²SCAN-D4": 4.1, "LC-ωPBE-D3(BJ)": 4.6}, "agreement": "The 4 methods agree in sign, and span 1.8, or 58% of ωB97M-V's value. They share the structures and the model of the water, whose errors aren't in that spread.", "in_another_continuum": {"ωB97M-V in C-PCM": 3.0}}], "free_energy's_parts_kJ_per_mol": {"ωB97M-V energy in a vacuum": 1378.8, "ωB97M-V SMD solvation": -196.6, "the protons' cited hydration": -1112.5, "B3LYP-D4 nuclear motion, with spin and symmetry": -52.1, "total with no outer waters": 17.5, "ωB97M-V change to the model with outer waters": -8.3, "total with 12 outer waters": 9.2}, "species": [{"species": "[Cr(C₂H₅O₇P₂)(H₂O)₄]", "spin": "quartet", "spins_tried": ["quartet"], "ωB97M-V_⟨S²⟩": 3.766, "coordination_number": 6, "shape": "octahedral", "opposite_each_other": ["H₂O and H₂O", "H₂O and phosphoryl O of C₂H₅O₇P₂", "H₂O and phosphoryl O of C₂H₅O₇P₂"], "bonds_to_the_centre": [{"donor": "phosphoryl O of C₂H₅O₇P₂", "B3LYP-D4_lengths_Å": [1.91, 1.94], "ωB97M-V_bond_orders": [0.53, 0.47]}, {"donor": "H₂O", "B3LYP-D4_lengths_Å": [2.01, 2.031, 2.049, 2.056], "ωB97M-V_bond_orders": [0.36, 0.33, 0.29, 0.28]}], "ωB97M-V_charges_e": {"Cr": 1.54, "C₂H₅O₇P₂": -2.1, "H₂O, on average": 0.14}, "ωB97M-V_spin_on_the_centre": 2.91, "the_ligands'_movable_protons_are_on": {"phosphoryl O": 1, "alcohol O": 1}, "most_positive_proton": {"on": "O", "ωB97M-V_charge_e": 0.446, "B3LYP-D4_bond_length_Å": 0.973}, "ωB97M-V_levels_eV": {"highest filled": -9.688, "lowest empty": 0.453}, "ωB97M-V_dipole_D": 23.74, "ωB97M-V_SMD_solvation_energy_kJ_per_mol": -312.0, "B3LYP-D4_zero_point_energy_kJ_per_mol": 521.9, "symmetry_number": 2, "searched": {"relaxations by the learned potential": 308, "constitutions ranked by DFT": 32, "forms that DFT began to relax": 9}, "other_forms": [{"form": "[Cr(C₂H₆O₇P₂)(OH)(H₂O)₃]", "spin": "quartet", "shape": "octahedral", "donors": {"phosphoryl O of C₂H₆O₇P₂": 2, "H₂O": 3, "OH": 1}, "the_ligands'_movable_protons_are_on": {"phosphoryl O": 2, "alcohol O": 1}, "free_energy_above_it_with_no_outer_waters_kJ_per_mol": {"ωB97M-V": 0.4, "PBE0-D3(BJ)": -2.9, "r²SCAN-D4": -0.4, "LC-ωPBE-D3(BJ)": -3.3}}], "B3LYP-D4_harmonic_wavenumbers_cm⁻¹": "28i 40 92 100 127 143 152 163 167 179 190 196 200 229 235 240 252 268 273 278 290 314 316 349 359 377 385 404 419 426 444 453 462 471 474 489 494 525 531 565 589 641 680 702 711 789 793 861 911 924 948 969 995 1002 1070 1084 1110 1126 1164 1171 1336 1384 1433 1444 1573 1592 1596 1614 2603 3041 3121 3126 3149 3617 3702 3726 3728 3768 3771 3799 3804", "B3LYP-D4_atoms_Å": "Cr 0.000 0.000 0.000; O -1.446 0.812 -1.007; P -1.181 1.992 -1.971; O -2.551 2.296 -2.732; O -0.118 1.701 -2.986; C -0.870 3.496 -0.952; C -0.293 4.612 -1.818; O -2.155 3.908 -0.450; P 0.221 3.070 0.518; O 0.880 1.688 0.156; O -0.784 2.856 1.654; O 1.266 4.121 0.724; H -0.181 5.525 -1.216; H -0.962 4.828 -2.665; H 0.692 4.331 -2.214; O -0.837 -1.874 -0.121; O 0.945 -0.388 -1.756; O 1.531 -0.880 1.041; O -0.976 0.326 1.726; H -3.216 2.724 -2.162; H -2.224 3.562 0.461; H -1.089 -2.165 -1.015; H -1.608 -2.050 0.446; H 0.706 0.345 -2.398; H 1.915 -0.418 -1.705; H 2.362 -0.377 1.076; H 1.768 -1.791 0.797; H -1.895 0.010 1.738; H -1.008 1.350 1.833", "forms_compared_with_outer_waters": {"about": "Each is from its own search, and as DFT left it. Their free energies are by ωB97M-V and the learned potential's vibrations, and are unsure by about 10 kJ/mol. ", "forms": [{"form": "[Cr(C₂H₅O₇P₂)(H₂O)₄]", "spin": "quartet", "shape": "octahedral", "donors": {"phosphoryl O of C₂H₅O₇P₂": 2, "H₂O": 4}, "the_ligands'_movable_protons_are_on": {"phosphoryl O": 1, "alcohol O": 1}, "free_energy_kJ_per_mol": 0}, {"form": "[Cr(C₂H₆O₇P₂)(OH)(H₂O)₃]", "spin": "quartet", "shape": "octahedral", "donors": {"phosphoryl O of C₂H₆O₇P₂": 2, "H₂O": 3, "OH": 1}, "the_ligands'_movable_protons_are_on": {"phosphoryl O": 2, "alcohol O": 1}, "free_energy_kJ_per_mol": 12}]}, "its_clusters_with_outer_waters": [{"hydrogen_bonds_given_to_the_outer_waters": 7, "hydrogen_bonds_taken_from_them": 8, "ωB97M-V_charge_on_them_e": 0.18, "B3LYP-D4_bonds_to_the_centre_Å": {"phosphoryl O of C₂H₅O₇P₂": [1.923, 1.964], "H₂O": [2.017, 2.031, 2.034, 2.035]}, "ωB97M-V_chemical_potential_less_that_with_no_outer_waters_kJ_per_mol": -47.6}], "the_first_cluster's_B3LYP-D4_atoms_Å": "Cr 0.000 0.000 0.000; O -1.340 0.763 -1.216; P -0.996 1.856 -2.255; O -2.289 2.101 -3.126; O 0.153 1.477 -3.146; C -0.664 3.429 -1.339; C -0.142 4.495 -2.301; O -1.905 3.879 -0.763; P 0.521 3.099 0.081; O 1.014 1.632 -0.076; O -0.372 3.210 1.323; O 1.696 4.043 0.028; H 0.017 5.437 -1.757; H -0.873 4.671 -3.105; H 0.809 4.187 -2.753; O -1.070 -1.722 0.111; O 1.029 -0.628 -1.638; O 1.341 -0.820 1.263; O -1.094 0.684 1.573; H -3.137 2.279 -2.600; H -1.833 3.735 0.203; H -0.730 -2.426 -0.499; H -1.040 -2.102 1.033; H 0.888 0.049 -2.348; H 2.024 -0.698 -1.470; H 2.174 -0.280 1.378; H 1.655 -1.723 0.976; H -2.057 0.608 1.378; H -0.918 1.672 1.632; O 3.561 -0.979 -1.040; H 3.710 -0.367 -0.286; H 3.382 -1.839 -0.608; O -0.776 -2.426 2.665; H -0.544 -3.346 2.865; H 0.061 -1.935 2.735; O 3.667 0.487 1.370; H 4.316 0.116 1.987; H 3.610 1.456 1.590; O 0.536 2.679 -5.591; H 0.384 2.240 -4.722; H 0.202 2.049 -6.245; O -4.323 2.714 -1.575; H -3.694 3.351 -1.176; H -4.343 1.986 -0.919; O 2.263 -3.139 0.282; H 1.596 -3.427 -0.381; H 2.459 -3.914 0.830; O 1.869 6.396 1.487; H 1.749 5.573 0.960; H 2.682 6.223 2.005; O 1.128 2.907 3.612; H 0.955 2.007 3.926; H 0.530 3.022 2.833; O -3.602 0.641 0.283; H -2.913 0.577 -0.417; H -4.069 -0.208 0.265; O 3.379 3.109 2.019; H 2.651 3.000 2.681; H 2.897 3.470 1.235; O 0.273 -3.289 -1.624; H 0.555 -2.447 -2.040; H -0.019 -3.875 -2.339; O 4.267 5.604 2.863; H 4.045 4.672 2.625; H 4.181 5.642 3.827"}, {"species": "[Cr(C₂H₅O₇P₂)(OH)(H₂O)₃]⁻", "spin": "quartet", "spins_tried": ["quartet"], "ωB97M-V_⟨S²⟩": 3.767, "coordination_number": 6, "shape": "octahedral", "opposite_each_other": ["H₂O and OH", "H₂O and phosphoryl O of C₂H₅O₇P₂", "H₂O and phosphoryl O of C₂H₅O₇P₂"], "bonds_to_the_centre": [{"donor": "phosphoryl O of C₂H₅O₇P₂", "B3LYP-D4_lengths_Å": [1.928, 1.953], "ωB97M-V_bond_orders": [0.5, 0.46]}, {"donor": "OH", "B3LYP-D4_lengths_Å": [1.929], "ωB97M-V_bond_orders": [0.52]}, {"donor": "H₂O", "B3LYP-D4_lengths_Å": [2.064, 2.066, 2.076], "ωB97M-V_bond_orders": [0.29, 0.28, 0.27]}], "ωB97M-V_charges_e": {"Cr": 1.51, "C₂H₅O₇P₂": -2.38, "OH": -0.51, "H₂O, on average": 0.13}, "ωB97M-V_spin_on_the_centre": 2.91, "the_ligands'_movable_protons_are_on": {"alcohol O": 1, "phosphoryl O": 1}, "most_positive_proton": {"on": "O", "ωB97M-V_charge_e": 0.441, "B3LYP-D4_bond_length_Å": 0.973}, "ωB97M-V_levels_eV": {"highest filled": -9.651, "lowest empty": 0.563}, "ωB97M-V_dipole_D": 27.41, "ωB97M-V_SMD_solvation_energy_kJ_per_mol": -508.6, "B3LYP-D4_zero_point_energy_kJ_per_mol": 487.6, "symmetry_number": 1, "searched": {"relaxations by the learned potential": 1232, "constitutions ranked by DFT": 128, "forms that DFT began to relax": 27}, "other_forms": [{"form": "[Cr(C₂H₄O₇P₂)(H₂O)₄]⁻", "spin": "quartet", "shape": "octahedral", "donors": {"phosphoryl O of C₂H₄O₇P₂": 2, "H₂O": 4}, "the_ligands'_movable_protons_are_on": {"alcohol O": 1}, "free_energy_above_it_with_no_outer_waters_kJ_per_mol": {"ωB97M-V": 4.9, "PBE0-D3(BJ)": 6.1, "r²SCAN-D4": 4.3, "LC-ωPBE-D3(BJ)": 6.3}}, {"form": "[Cr(C₂H₄O₇P₂)(H₂O)₃]⁻", "spin": "quartet", "shape": "octahedral", "donors": {"phosphoryl O of C₂H₄O₇P₂": 2, "alcohol O of C₂H₄O₇P₂": 1, "H₂O": 3}, "the_ligands'_movable_protons_are_on": {"phosphoryl O": 1}, "free_energy_above_it_with_no_outer_waters_kJ_per_mol": {"ωB97M-V": 3.8, "PBE0-D3(BJ)": 10.0, "r²SCAN-D4": 7.7, "LC-ωPBE-D3(BJ)": 8.1}}], "B3LYP-D4_harmonic_wavenumbers_cm⁻¹": "32 94 100 117 150 150 157 162 180 189 196 205 224 233 237 262 268 273 278 298 301 313 344 350 360 365 377 392 405 417 461 468 469 479 489 512 528 531 565 577 642 655 671 717 773 786 886 913 935 964 979 1009 1068 1075 1097 1140 1142 1176 1323 1378 1381 1437 1442 1576 1582 1590 2404 2694 3037 3121 3138 3635 3729 3736 3784 3788 3803 3812", "B3LYP-D4_atoms_Å": "Cr 0.000 0.000 0.000; O 1.343 -0.485 1.296; P 2.815 0.058 1.308; O 3.576 -0.489 2.490; O 2.785 1.576 1.155; C 3.670 -0.676 -0.186; C 4.743 0.288 -0.708; O 4.287 -1.911 0.222; P 2.468 -1.071 -1.539; O 1.324 -0.029 -1.435; O 3.151 -1.103 -2.866; O 1.831 -2.480 -1.186; H 4.294 1.188 -1.151; H 5.405 0.600 0.115; H 5.349 -0.215 -1.475; O -0.463 -1.841 -0.341; O -1.385 0.174 1.524; O 0.441 2.002 0.242; O -1.480 0.594 -1.329; H 4.413 -1.844 1.188; H -0.718 -2.311 0.468; H 0.868 -2.362 -0.811; H -1.034 -0.077 2.396; H -2.209 -0.330 1.411; H -0.119 2.460 0.888; H 1.392 2.000 0.625; H -1.911 1.446 -1.150; H -2.195 -0.050 -1.468", "its_clusters_with_outer_waters": [{"its_form_in_this_cluster": {"form": "[Cr(C₂H₄O₇P₂)(H₂O)₄]⁻", "spin": "quartet", "shape": "octahedral", "donors": {"phosphoryl O of C₂H₄O₇P₂": 2, "H₂O": 4}, "the_ligands'_movable_protons_are_on": {"alcohol O": 1}}, "hydrogen_bonds_given_to_the_outer_waters": 5, "hydrogen_bonds_taken_from_them": 10, "ωB97M-V_charge_on_them_e": -0.12, "B3LYP-D4_bonds_to_the_centre_Å": {"phosphoryl O of C₂H₄O₇P₂": [1.937, 1.938], "H₂O": [2.022, 2.023, 2.035, 2.056]}, "ωB97M-V_chemical_potential_less_that_with_no_outer_waters_kJ_per_mol": -63.0}], "the_first_cluster's_B3LYP-D4_atoms_Å": "Cr 0.000 0.000 0.000; O 1.470 -0.630 1.095; P 2.989 -0.281 0.955; O 3.776 -1.141 1.929; O 3.150 1.228 1.063; C 3.583 -0.843 -0.733; C 4.381 0.266 -1.425; O 4.432 -1.993 -0.562; P 2.154 -1.358 -1.787; O 1.094 -0.214 -1.584; O 2.592 -1.399 -3.237; O 1.602 -2.680 -1.262; H 3.741 1.122 -1.677; H 5.191 0.619 -0.770; H 4.823 -0.124 -2.352; O -0.629 -1.926 -0.187; O -1.238 0.170 1.633; O 0.667 1.894 0.239; O -1.580 0.685 -1.062; H 4.551 -2.114 0.399; H -0.666 -2.376 0.711; H 0.148 -2.377 -0.654; H -0.794 -0.138 2.483; H -2.078 -0.311 1.555; H 0.179 2.382 0.967; H 1.620 1.838 0.535; H -1.409 1.357 -1.790; H -2.139 -0.039 -1.448; O 0.316 -0.546 3.612; H 0.964 -0.632 2.879; H 0.490 0.345 3.998; O 3.371 2.061 3.665; H 3.308 1.830 2.704; H 3.589 1.197 4.086; O 0.783 2.082 4.340; H 1.758 2.153 4.131; H 0.672 2.441 5.234; O 3.759 -0.565 4.557; H 2.891 -0.832 4.896; H 3.748 -0.834 3.600; O -1.132 2.438 -2.987; H -0.138 2.424 -3.056; H -1.357 3.337 -2.701; O -0.733 2.963 2.231; H -0.190 2.737 3.026; H -1.350 2.213 2.162; O 2.875 0.710 -4.884; H 2.773 -0.088 -4.298; H 2.365 0.503 -5.681; O -0.395 -3.183 2.144; H -0.353 -2.506 2.839; H 0.553 -3.395 1.942; O 2.182 -3.663 1.289; H 2.029 -3.347 0.366; H 2.741 -2.965 1.679; O 4.753 -2.838 -4.055; H 3.963 -2.326 -3.750; H 4.598 -2.988 -4.999; O 1.535 2.156 -2.931; H 1.981 1.788 -3.728; H 1.437 1.362 -2.356; O -2.803 -1.578 -1.869; H -3.670 -1.754 -1.474; H -2.150 -1.976 -1.253"}], "run_times": ["a search by a learned potential (OrbMol-v2, with a cheap continuum), with single points and forces by B3LYP-D4 in C-PCM water in PySCF, 3 runs (31 to 32 atoms): 1,536 to 1,977 s each on 16 vCPUs (AMD EPYC, Intel Xeon).", "relaxation of the likeliest forms by B3LYP-D4 in C-PCM water, in PySCF, 4 runs (28 to 32 atoms): 1,984 to 2,697 s each on 16 vCPUs (AMD EPYC, Intel Xeon).", "a search by a learned potential (OrbMol-v2, with a cheap continuum), with single points by B3LYP-D4 in C-PCM water in PySCF (3 atoms): 18 s on 8 vCPUs (AMD EPYC).", "relaxation of the likeliest forms by B3LYP-D4 in C-PCM water, in PySCF (3 atoms): 17 s on 4 vCPUs (AMD EPYC).", "vibrations by B3LYP-D4 in C-PCM water, in PySCF (3 atoms): 5 s on 4 vCPUs (AMD EPYC).", "def2-TZVPD single points in PySCF, in four functionals in SMD water, and in ωB97M-V also in C-PCM and a vacuum (3 atoms): 11 s on 4 vCPUs (AMD EPYC).", "def2-TZVPD single points in PySCF, in four functionals in SMD water, and in ωB97M-V also in C-PCM and a vacuum, 13 runs (25 to 31 atoms): 976 to 2,254 s each on 8 vCPUs (AMD EPYC, Intel Xeon).", "vibrations by B3LYP-D4 in C-PCM water, in PySCF, 5 runs (25 to 29 atoms): 889 to 1,815 s each on 32 vCPUs (AMD EPYC).", "a search of outer waters by a learned potential (OrbMol-v2, with a cheap continuum), 4 runs (64 to 65 atoms): 805 to 2,203 s each on 32 vCPUs (AMD EPYC, Intel Xeon).", "relaxation with outer waters by B3LYP-D4 in C-PCM water, in PySCF, 6 runs (64 to 65 atoms): 2,181 to 3,053 s each on 32 vCPUs (AMD EPYC).", "def2-TZVPD single points in PySCF, in three functionals in SMD water, 4 runs (64 to 65 atoms): 1,495 to 1,829 s each on 60 vCPUs (AMD EPYC, Intel Xeon).", "vibrations with outer waters by B3LYP-D4 in C-PCM water, in PySCF, 21 runs (64 to 65 atoms): 2,542 to 3,770 s each on 32 vCPUs (AMD EPYC, Intel Xeon).", "a search by a learned potential (OrbMol-v2, with a cheap continuum and a closed-shell stand-in for the centre), with single points and forces by B3LYP-D4 in C-PCM water in PySCF, 2 runs (28 to 31 atoms): 1,621 to 3,081 s each on 16 vCPUs (AMD EPYC).", "a search of outer waters by a learned potential (OrbMol-v2, with a cheap continuum), with a closed-shell stand-in for the centre, 2 runs (64 atoms): 2,208 to 2,578 s each on 32 vCPUs (AMD EPYC)."]}